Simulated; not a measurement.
{"formula": "Zr6FeTe2", "space_group": "P-62m", "property": "surface energy and work function", "of": {"face": "(1 1 -2 0)", "terminations": ["2 Zr, with FeTe2 at 0.94 Å beneath it as cut", "Zr, with 2 Zr at 0.28 Å beneath it as cut"]}, "method": {"name": "r²SCAN on a slab", "program": "dft", "known_error": "In our r²SCAN tests on four faces of Fe and Ni, work functions were 0.25 to 1.0 eV too low, and Fe's mean surface energy matched measurement; other magnets' are untested."}, "notes": ["Those differ slightly, which adds to the error of any difference between the runs, and can by itself fail a check.", "The slab was started in the crystal's magnetic order, and no other was tried at the face.", "The surface stress is rough: in our test on one face of a metal, it went from 0.8 to 1.9 N/m with the mesh and the thickness.", "The moments are sizes, for each element's outermost atoms, however deep those lie. Each is within a sphere whose radius is about 0.4 of its atom's shortest bond, so a change in that bond at the face changes the value by that alone.", "The cut breaks 20.2 Zr–Zr (3.30 to 3.31 Å), 16.2 Zr–Te (2.99 to 3.02 Å) and 2.0 Zr–Fe (3.19 Å) bonds per nm², for the two new faces together.", "The slab's two sides differ, so its energy and stress are their means, and any pair of numbers is in the order of the terminations.", "The slab is bare and stoichiometric. A learned potential (PET-OMat) chose its cut and starting positions, from which r²SCAN relaxed it, with its middle held. A reconstruction may have been missed, and no other thickness was tried.", "The values leave out spin–orbit coupling.", "The remaining notes are on the crystal's structure and ground state.", "r²SCAN can give a metal moments that are too large, or that the real one lacks, and can choose the wrong order."], "caution": "The crystal's structure or ground state is in some doubt; see the notes after the results.", "values": {"mean_surface_energy_J_per_m2": 1.3, "work_function_eV": [3.06, 3.46], "mean_tensile_surface_stress_averaged_over_directions_N_per_m": 0.6, "outer_atoms_move_out_from_slab_middle_A": [{"Zr": -0.14}, {"Zr": 0.08}], "moment_within_spheres_of_topmost_atoms_μB": [{"Fe": 1.22}, {"Fe": 1.43}], "their_moment_within_spheres_in_the_crystal_μB": [{"Fe": 1.81}, {"Fe": 1.81}]}, "structure": {"cell": {"a": 7.766, "c": 3.68}, "sites": [["Zr", "3f", 0.4074, 0, 0], ["Zr", "3g", 0.7603, 0, 0.5], ["Fe", "1a", 0, 0, 0], ["Te", "2d", "1/3", "2/3", 0.5]], "relaxed_in": "r²SCAN", "starting_structure": "a measured one from the Crystallography Open Database", "slab": {"atoms": 72, "thickness_A": 15.5, "surface_cell": {"a": 3.68, "b": 26.89, "gamma": 90.0}}}, "ground_state": {"method": "r²SCAN", "program": "dft", "energy_above_hull_meV_per_atom": 0, "magnetic_order": "ferromagnetic", "kind_of_order_is_decided_in_this_method": false}, "notes_on_the_results": {"notes": ["Another cut of this face gives 1.32 J/m², as the mean of its two sides.", "The remaining notes are on the crystal's structure and ground state.", "The magnetic order is undecided, since an order that lay near or below parallel spins in rougher runs has no final run on this structure.", "A distortion to a lower symmetry shifts atoms by up to 0.07 Å, which is averaged out in the structure that is given."]}, "run_times": {"this_property": ["The learned potential PET-OMat, first guess at the structure, which DFT may not use (36 atoms): 9 s on 4 vCPUs (Intel Xeon).", "The learned potential PET-OMat, screening and relaxations of candidate slabs, 3 runs (at most 96 atoms): from 59 s to 2.0 min (both of those: 1 face) on 16 vCPUs (AMD EPYC), summing to 4.7 min.", "r²SCAN relaxation in a fixed cell, 2 runs (36 atoms, 50 k-points, spin-polarised, cell with vacuum): 8.2 min (7 steps) and 8.4 min (6 steps) on 16 vCPUs (AMD EPYC).", "r²SCAN relaxation in a fixed cell, 4 runs (72 atoms, spin-polarised, cell with vacuum): from 8.6 min (20 k-points, 7 steps) to 16 min (10 k-points, 7 steps) on 32 vCPUs (AMD EPYC), summing to 45 min.", "r²SCAN single point, 4 runs (36 atoms, spin-polarised): from 4.3 min (105 k-points, cell with vacuum) to 5.2 min (315 k-points) on 16 vCPUs (AMD EPYC), summing to 19 min.", "r²SCAN single point, 4 runs (72 atoms, spin-polarised, cell with vacuum): from 5.8 min (45 k-points) to 6.8 min (30 k-points) on 32 vCPUs (AMD EPYC), summing to 25 min.", "r²SCAN single point (36 atoms, 390 k-points, spin-polarised): 2.9 h on 32 vCPUs (AMD EPYC).", "Together these used 140 vCPU-hours.", "These runs were for 6 cuts of its faces together."]}}